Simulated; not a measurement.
{"fragment": "Ru(cyclo[C(C(CH3)2)CHCHC(CH3)CHCH])(chd)", "formula": "RuC16H21", "abbreviations": {"chd": "1,3-cyclohexadiene, C6H8"}, "face": "Ru(10-11)", "about": "Part of a network of reactions for the thermal atomic layer deposition of Ru on itself. The slab was cut from the crystal at rev-vdW-DF2's lattice (a = 2.711, c = 4.276 Å), and is 6.5 Å thick, with its lowest 50% of atoms held. In rev-vdW-DF2 its surface energy is 10% above that of the lowest face that was tried, (0001). In rev-vdW-DF2's tests of this slab with Cl, CO and an adatom, a finer k-mesh than the energies' moved an energy of adsorption by up to 0.02 eV (1.0%), a wider cell (where the site was the same) by 0.008 eV (0.4%), and more held layers by 0.09 eV (4.8%), where the percentages are of those energies' mean size.", "method": "Plane-wave PAW DFT. rev-vdW-DF2 made the structures and vibrations, from starts that learned potentials proposed, and r²SCAN+rVV10, optB88-vdW and RPBE are single points on those structures. optB88-vdW is close kin to rev-vdW-DF2, so their agreement shows little, and RPBE has no dispersion, so it binds large fragments too weakly. A star marks what is adsorbed. Each fragment is alone in its cell on a clean face, where a film that grows is crowded and rough. Energies are electronic, with no zero-point energy unless they say so. The slab is Ru96, with its lowest 48 atoms held, in a cell of 1.59 nm² by 25 Å, with a dipole correction. Its k-mesh is 2×2 shifted for structures and 2×2 shifted for energies, which are extrapolated from a Gaussian smearing of 0.2 eV. Each energy had a search for lower electronic states. rev-vdW-DF2's also tested for a magnet, and the other methods have spin only where it found one. Free molecules and solids were relaxed in rev-vdW-DF2 too, in cells and meshes of their own, and each method has one cutoff for them and the slab. Atoms count as bonded within 1.22 times the sum of their covalent radii plus 0.1 Å, and hollows of different stacking aren't told apart. Wavenumbers are with the slab held still, so by the reduced mass the stretch of a bond to one of its atoms is too low, by up to about half where that atom is much the lighter.", "search": "The learned potential PET-MAD relaxed 112 starts, which were made by docking it at random sites. It then tried 96 changes to the lowest. Another learned potential relaxed 144 more starts. DFT relaxed 5 of the proposed structures. Its state came from none of those searches' starts, but from a second search or a saddle's descent.", "known_errors": ["Against 9 binding energies of H, O and small molecules on Ru, Rh and Ir, derived from measurements, the mean absolute error was 0.33 eV (29% of the mean size) in rev-vdW-DF2, 0.49 (43%) in r²SCAN+rVV10, 0.33 (29%) in optB88-vdW and 0.29 (25%) in RPBE. In rev-vdW-DF2, all of them were too strong. RPBE's error is mostly that of NH₃ and two alkanes, which it binds too weakly or not at all. In rev-vdW-DF2, 7 differences between them of over 0.2 eV (0.61 on average) were 25% off, and 100% had the right sign. So rev-vdW-DF2 missed our pass mark (0.2 eV and 25%, with differences under 50% off and 85% right in sign). Trends between faces are barely tested. No measured case had a halogen, a precursor or a large ligand, or was on Mo or a compound.", "In all 26 whole reactions that were checked against tabulated enthalpies (of metal halides, carbonyls and RuO₄), all four methods put the way from the gaseous precursor to the film too far uphill, by a mean 1.6 to 1.9 eV a molecule (47% to 57% of the mean size). Their spread doesn't show this error, and how it's shared among the steps is unknown.", "A random 75 early fragments were searched again, about three times as hard and from another seed. In rev-vdW-DF2 that found a state over 0.1 eV lower (3% of a mean formation energy) in 6 of them, by at most 0.8 eV. The larger ones among them had had about 50 to 65 starts on PET-MAD, where later ones have 112."], "first_starts_that_became_something_else_on_PET-MAD": {"Ru(cyclo[C(C(CH3)2)CHCHC(CH3)CHCH])(cyclo[CCHCH2CH2CHCH])* + H*": 7, "RuH(cyclo[C(C(CH3)2)CHCHC(CH3)CHCH])(cyclo[CCHCH2CH2CHCH])*": 4, "Ru(cyclo[C(C(CH3)2)CCHC(CH3)CHCH])(chd)* + H*": 3, "Ru(cyclo[C(C(CH3)2)CHCC(CH3)CHCH])(chd)* + H*": 2, "others": 9}, "formation_energy_eV": {"reaction": "Ru(solid) + 16 CH4(g) → Ru(cyclo[C(C(CH3)2)CHCHC(CH3)CHCH])(chd)* + 21.5 H2(g)", "rev-vdW-DF2": 10.97, "r²SCAN+rVV10": 12.22, "optB88-vdW": 11.09, "RPBE": 17.37, "range": "6.40 eV, 50% of their mean size (1.25 eV without RPBE)", "signs": "agree"}, "in_rev-vdW-DF2": {"bonded": "Ru to 5 Ru; C to 1 Ru (×8)", "bonds_to_the_slab_Å": {"Ru1–Ru(s)": [2.37, 2.38, 2.71, 2.74, 3.02], "C6–Ru(s)": [2.23], "C7–Ru(s)": [2.51], "C9–Ru(s)": [2.12], "C12–Ru(s)": [2.2], "C21–Ru(s)": [2.22], "C25–Ru(s)": [2.31], "C27–Ru(s)": [2.42], "C29–Ru(s)": [2.17]}, "own_bonds_Å": {"C2–C6": 1.51, "C6–C7": 1.44, "C7–C9": 1.45, "C9–C11": 1.46, "C11–C12": 1.47, "C12–C13": 1.52, "C12–C17": 1.52, "C11–C21": 1.45, "Ru1–C23": 2.17, "C6–C23": 1.47, "C21–C23": 1.47, "C25–C27": 1.44, "C27–C29": 1.45, "C29–C31": 1.53, "C31–C34": 1.54, "Ru1–C37": 2.11, "C25–C37": 1.47, "C34–C37": 1.52}, "bader_charge_e": -0.72, "bader_charges_e": {"Ru1": 0.31, "C2": 0.02, "C6": -0.08, "C7": -0.13, "C9": -0.12, "C11": -0.07, "C12": -0.09, "C13": 0.02, "C17": -0.02, "C21": -0.13, "C23": -0.12, "C25": -0.14, "C27": -0.13, "C29": -0.14, "C31": 0.04, "C34": 0.05, "C37": -0.14}, "work_function_eV": {"clean": 5.2, "with_it": 3.99}, "d_band_centre_of_the_bonded_atoms_when_clean_eV": -1.38, "largest_move_of_a_slab_atom_Å": 0.21, "wavenumbers_cm-1": "55 66 75 95 105 113 156 169 179 193 199 204 211 215 222 236 262 272 289 318 325 347 347 374 377 410 412 441 475 509 515 520 543 554 574 623 653 695 729 743 753 781 807 821 834 842 854 859 879 883 897 901 934 950 962 967 1000 1012 1015 1026 1037 1040 1084 1093 1120 1125 1131 1160 1180 1226 1245 1266 1269 1283 1299 1302 1317 1320 1344 1346 1348 1348 1369 1374 1380 1389 1404 1407 1416 1419 1424 1427 1464 2641 2786 2846 2872 2875 2876 2883 2907 2931 2941 2948 2952 2955 2966 2977 2981 2992 3002 3009 3027 3062", "poses_and_their_eV_above_it_on_the_structures_mesh": [["Ru to 5 Ru; C to 1 Ru (×8)", 0.0], ["Ru to 4 Ru; C to 1 Ru (×5); C to 2 Ru (×2)", 0.52], ["Ru to 5 Ru; C to 1 Ru (×5); H to 1 Ru (×2); C to 2 Ru (×2)", 0.53], ["Ru to 4 Ru; C to 1 Ru (×7)", 0.97], ["Ru to 4 Ru; C to 1 Ru (×4); C to 2 Ru; H to 1 Ru", 1.05]], "structure_Å": "Ru1 0.00 0.00 1.41; C2 -3.20 -0.67 3.07; H3 -4.14 -1.05 2.61; H4 -3.42 -0.41 4.12; H5 -2.47 -1.48 3.06; C6 -2.69 0.56 2.34; C7 -3.67 1.53 1.90; H8 -4.73 1.25 2.03; C9 -3.38 2.95 1.85; H10 -4.19 3.62 2.16; C11 -2.00 3.41 2.00; C12 -1.68 4.85 2.01; C13 -0.36 5.22 2.68; H14 -0.38 4.99 3.76; H15 -0.15 6.29 2.55; H16 0.53 4.68 2.26; C17 -2.77 5.78 2.52; H18 -3.74 5.71 1.96; H19 -2.42 6.82 2.50; H20 -3.06 5.54 3.56; C21 -1.00 2.42 2.33; H22 -0.09 2.80 2.80; C23 -1.36 1.05 2.72; H24 -1.04 0.75 3.73; C25 1.97 -1.52 2.43; H26 1.76 -2.59 2.59; C27 3.32 -1.15 2.13; H28 4.07 -1.94 2.14; C29 3.79 0.22 2.26; H30 4.85 0.29 2.54; C31 2.88 1.23 2.96; H32 3.50 1.92 3.56; H33 2.36 1.87 2.21; C34 1.83 0.55 3.84; H35 2.34 0.11 4.72; H36 1.13 1.31 4.24; C37 1.08 -0.57 3.13; H38 0.35 -1.08 3.77; Ru(s) 1.43 0.78 -0.31; Ru(s) -0.54 -1.56 -0.30; Ru(s) -0.58 2.33 0.15; Ru(s) -2.44 0.15 0.16; Ru(s) 2.09 -1.77 0.14; Ru(s) -3.32 2.75 -0.26; Ru(s) -1.56 4.85 -0.19; Ru(s) 3.96 0.27 0.09"}, "notes_on_the_results": {"doubts": ["It has a ring that lies on the slab, and holds its Ru by only one carbon, so it's well on the way to splitting."]}, "run_times": ["a search for a fragment's poses with the learned potential PET-MAD (134 atoms): 1,974 s on 16 vCPUs (Intel Xeon).", "relaxations with a learned potential, and not DFT (134 atoms): 41 s on one shared H100.", "rev-vdW-DF2 relaxation of a slab, 6 runs (96 to 134 atoms): 107 to 2,236 s each on 16 vCPUs (AMD EPYC, Intel Xeon).", "rev-vdW-DF2 single point on a slab, with a search for lower electronic states, 3 runs (96 to 134 atoms): 45 to 2,410 s each on 16 vCPUs (AMD EPYC, Intel Xeon).", "r²SCAN+rVV10 single point on a slab, with a search for lower electronic states, 2 runs (96 to 134 atoms): 422 to 532 s each on 16 vCPUs (Intel Xeon).", "optB88-vdW single point on a slab, with a search for lower electronic states, 2 runs (96 to 134 atoms): 58 to 122 s each on 16 vCPUs (AMD EPYC).", "RPBE single point on a slab, with a search for lower electronic states, 2 runs (96 to 134 atoms): 39 to 89 s each on 16 vCPUs (AMD EPYC, Intel Xeon).", "rev-vdW-DF2 force constants of an adsorbate by finite differences in the DFT code, 7 runs (134 atoms): 1,298 to 6,038 s each on 16 vCPUs (AMD EPYC, Intel Xeon)."]}